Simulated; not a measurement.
{"formula": "Y2HfS5", "space_group": "Pnma", "property": "band gap under pressure", "method": {"name": "r²SCAN, from cells of slightly less and more volume with the shape and atoms relaxed, at 0 K", "program": "dft", "known_error": "In our tests of r²SCAN on nine mostly stiff crystals without moments, the gap's dE/d ln V was on average 1.0 eV from the measured one and its dE/dP 7 meV per GPa, though a soft crystal's error per GPa can be many times that."}, "notes": ["The slopes leave out spin–orbit coupling, which can change them.", "The remaining notes are on the crystal's structure and ground state.", "The gap in r²SCAN is typically 20 to 30% too narrow, by our tests."], "values": {"gap_slope_with_pressure_meV_per_GPa": -17.3, "gap_slope_with_log_volume_eV": 1.57, "least_direct_gap_slope_with_log_volume_eV": 1.57, "hydrostatic_bulk_modulus_GPa": 91.1}, "structure": {"cell": {"a": 11.546, "b": 7.736, "c": 7.257}, "sites": [["Y", "8d", 0.1788, 0.0026, 0.0217], ["Hf", "4c", 0.4946, 0.25, 0.0749], ["S", "4c", 0.2069, 0.25, 0.3109], ["S", "4c", 0.3192, 0.25, 0.8326], ["S", "4c", 0.4965, 0.25, 0.4466], ["S", "8d", 0.0933, 0.0357, 0.6602]], "relaxed_in": "r²SCAN", "starting_structure": "a measured one from the Crystallography Open Database"}, "ground_state": {"method": "r²SCAN", "program": "dft", "energy_above_hull_meV_per_atom": 12, "band_gap_eV": 1.55, "band_gap_with_spin_orbit_eV": 1.53, "magnetic_order": "none"}, "notes_on_the_results": {"notes": ["With 2% less and more volume (steps of 0.02 in ln V), and the shape and atoms relaxed, the pressure changes by +1.89 and −1.75 GPa, which is a bulk modulus of 91.1 GPa. Each 1% of volume changes a by 0.40%, b by 0.25% and c by 0.36%.", "The r²SCAN gap changes by −32 meV when squeezed and by +31 meV when stretched, so dE/d ln V is 1.57 eV and dE/dP is −17.3 meV per GPa.", "The gap stays direct, so the least direct gap has nearly the same slope."]}, "run_times": {"this_property": ["r²SCAN relaxation in a fixed cell, 6 runs (32 atoms, 72 k-points): from 30 s (2 steps) to 66 s (5 steps) on 16 vCPUs (AMD EPYC), summing to 4.7 min.", "r²SCAN single point with band energies, 3 runs (32 atoms, 18 k-points, bands at 33 k-points): 21 to 23 s each on 16 vCPUs (AMD EPYC), summing to 66 s.", "Together these used 93 vCPU-minutes."]}}